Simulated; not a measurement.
{"property": "adsorption energy", "adsorbate": "H2S", "adsorbate_name": "hydrogen sulfide", "adsorbate_formula": "H2S", "surface": "bare β-Mo₂N(001)", "series": ["Adsorption of the hydrides of Si, P, S and Cl on bare β-Mo₂N(001), changing the element", "Adsorption of H2S and the thiols, RSH, on bare β-Mo₂N(001), changing the group R", "Adsorption of H2S on the bare (100) faces of cubic nitrides and carbides, changing the compound"], "definition": "The energy of the slab with one adsorbate, less those of the relaxed clean slab and the free adsorbate, so that a negative one means binding. It has no zero-point, thermal or spin–orbit term.", "method": "Plane-wave PAW DFT, with a dipole correction and Gaussian smearing of 0.2 eV, extrapolated to none. r²SCAN+rVV10 relaxed the slabs at a cutoff of 570 eV with a shifted 2×2 mesh, and their energies are single points with a Γ-centred 3×3 mesh. rev-vdW-DF2, vdW-DF2 and RPBE each relaxed the lowest structure and its references again, with no search of its own (so a looser form may be lower in it) and with the slab scaled to its own lattice, at 510 eV (570 for vdW-DF2). The free adsorbate is in a box, at Γ with 0.01 eV of smearing. The DFT code's cutoffs are the middle of a smooth edge, and its single points have its search for lower electronic states. The slab's runs have no spin, though r²SCAN+rVV10 would lower the clean one's free energy at this smearing by 0.04 eV by making it magnetic, which is probably an artefact.", "slab": "The slab was cut from the bulk crystal, with 4 atomic layers. The lowest 2 are held at the bulk's places. The best arrangements from annealing with the learned potential PET-MAD-S were at most 0.01 eV lower in DFT. Its cell has 64 Mo and 32 N, and one adsorbate on one side, which is 0.69 per nm².", "search": "The learned potential PET-MAD with D3 and another learned potential proposed poses from 208 starts and 24 further moves. DFT took a few steps in 13 trials, and went on to relax 6. The search was for the whole molecule, and didn't look for its reactions, whose products may lie much lower. Starts were put in contact, so a barrier may lie between the gas and a structure here.", "known_errors": "Against 5 measured energies of small molecules on RuO₂, IrO₂ and TiN, r²SCAN+rVV10 failed our check. It missed them by 0.47 eV on average (41% of their mean), mostly binding too strongly. The other methods' errors in the energies were 31% in rev-vdW-DF2, 17% in vdW-DF2 and 36% in RPBE. None of those adsorbates had S. Against the RPA on its own structures, on Cu, Ru, Mo and TiN, r²SCAN+rVV10 bound molecules more strongly by 0.42 eV on average (44%, in 38 cases), and atoms and radicals by 0.45 eV (12%, in 17). rev-vdW-DF2 did so by 21% and 13%. In 70 random cases, two searches that were at least as thorough as this one differed by over 0.05 eV in five (by up to 1.2 eV, or about 50%), and in a sixth only one of them found a minimum with the molecule whole. So a lower structure is missed in a few per cent or more. In 25 cases, 1.3 to 2 times the area moved the energy by 0.02 eV on average (1%), and 0.19 at most. On ten metallic faces two more held layers moved CO's and O's energies by 0.06 eV on average (2%), and by 0.13 at most.", "notes": ["The energies here count from a higher, metastable form."], "adsorption_energy_eV": {"r²SCAN+rVV10": -1.04, "rev-vdW-DF2": -0.89, "vdW-DF2": -0.9, "RPBE": -0.45}, "agreement": "The 4 functionals agree on the sign. They span 0.59 eV, or 57% of r²SCAN+rVV10's value.", "lower_product_from_another_start": {"about": "So in r²SCAN+rVV10 the whole adsorbate is at best metastable. The barrier to this wasn't calculated and may be high, and other products may lie lower.", "binding": "It is split into S (bonded to the surface's Mo) and 2 × H (bonded to the surface's Mo). Within the adsorbate 2 S–H bonds opened.", "energy_from_the_same_zero_eV": {"r²SCAN+rVV10": -3.87, "rev-vdW-DF2": -3.73, "vdW-DF2": -2.66, "RPBE": -2.85}}, "in_r²SCAN+rVV10": {"geometry": {"about": "A bond here is a distance within 0.4 Å of the sum of two covalent radii, or 0.3 Å with H.", "binding": "Its S is bonded to 1 Mo of the surface. Within the slab 4 Mo–N bonds opened and 3 Mo–N bonds formed.", "bonds_to_the_surface": {"adsorbate S (which had bonds to 2 H) to surface Mo (which had 3 N among its neighbours)": {"ang": [2.49], "bond_index_ICOBI": [0.5]}}, "height_of_its_lowest_S_over_the_outermost_Mo_and_N_ang": 2.49, "its_most_changed_bonds_free_and_adsorbed_ang": {"S–H": [[1.341, 1.364], [1.341, 1.348]]}, "angles_free_and_adsorbed_deg": {"at its bonded S": [[91.9], [91.3]]}, "largest_move_in_the_slab_but_for_H_ang": {"N": 3.02}, "shortest_distance_to_its_periodic_images_ang": 10.23}, "parts_of_the_energy_eV": {"straining_the_slab": 0.14, "straining_the_adsorbate": 0.01, "joining_the_two_in_those_shapes": -1.19}, "rVV10's_term_within_the_whole_eV": -0.19, "bader_charges_e": {"net_on_the_adsorbate's_atoms": -0.03, "at_its_closest_bonds_before_and_after": {"adsorbate S (which had bonds to 2 H)": [0.06, 0.0], "surface Mo (which had 3 N among its neighbours)": [0.94, 1.19]}}, "dipole_of_the_free_adsorbate_debye": 1.01, "work_function_clean_and_covered_eV": [3.79, 3.46], "d_band_centre_of_the_clean_site_from_the_fermi_level_eV": {"Mo": -0.35}, "vibrations": {"about": "Harmonic and unscaled. The slab is fixed but for atoms bonded to the adsorbate (unless 6.5 or more times as heavy as their partner), so some modes are partly the slab's. The zero-point change is with all of it fixed. The adsorbed list has only modes with over 12% of their kinetic energy on the adsorbate. Modes against the surface are rough, and those under 100 cm⁻¹ aren't listed.", "free_per_cm": [2717, 2702, 1202], "adsorbed_per_cm": [2614, 2442, 1180, 601, 505, 262, 185, 148], "change_of_zero_point_energy_on_adsorption_eV": 0.08}, "other_relaxed_structures": [{"binding": "Its S is bonded to 1 Mo of the surface.", "closest_bonds": ["adsorbate S (which had bonds to 2 H) to surface Mo (which had 3 N among its neighbours), 2.53 Å"], "energy_from_the_same_zero_eV": -0.98}, {"binding": "Its S is bonded to 2 Mo of the surface.", "closest_bonds": ["adsorbate S (which had bonds to 2 H) to surface Mo (which had 3 N among its neighbours), 2.56 Å", "adsorbate S (which had bonds to 2 H) to surface Mo (which had 2 N among its neighbours), 2.60 Å"], "energy_from_the_same_zero_eV": -0.81}], "structure": {"about": "In Å, from the slab's nearest atom, with z along the outward normal.", "cell_ang": [[12.014, 0.0, 0.0], [0.0, 12.014, 0.0], [0.0, 0.0, 23.0]], "adsorbate": ["S 0.11 -0.01 2.48", "H -0.33 -1.22 2.89", "H -1.03 0.59 2.94"], "nearest_atoms_of_the_slab": ["Mo 0.00 0.00 0.00", "N -1.64 -1.48 0.08", "N -1.60 1.54 -0.01", "N 1.46 1.62 0.14", "Mo -0.13 -2.92 -0.22", "Mo -3.15 0.08 -0.18", "Mo 2.87 0.08 -0.21", "Mo -0.13 3.09 -0.18", "Mo -3.17 -2.94 -0.14", "Mo -3.13 3.08 -0.19", "Mo -3.13 3.08 -4.22", "Mo -1.65 4.54 -2.10", "Mo -4.59 1.60 -2.10"]}}, "as_the_other_functionals_relaxed_it": {"rev-vdW-DF2": {"lattice_longer_by_percent": 0.3, "bond_from_its_S_to_Mo_ang": 2.5}, "vdW-DF2": {"lattice_longer_by_percent": 2.9, "bond_from_its_S_to_Mo_ang": 2.6}, "RPBE": {"lattice_longer_by_percent": 1.0, "bond_from_its_S_to_Mo_ang": 2.53}}, "orbital_levels_from_the_vacuum_eV": {"about": "An empty level within 1.2 eV of the vacuum is left out.", "r²SCAN+rVV10": {"free_adsorbate": {"highest_filled": -6.54}}}, "runs_below": "They are those on the slab with its adsorbate, and any that ran out of memory. The references' had like inputs, and are left out with their warnings. The first steps were stopped after six on purpose, which the DFT code can call a failure.", "run_times": ["relaxations with a learned potential, and not DFT (99 atoms): 22 s on one shared H100.", "search for poses with the learned potential PET-MAD-S 1.6.0 and D3 (99 atoms): 860 s on 16 vCPUs (AMD EPYC).", "r²SCAN+rVV10 first steps from several poses in the DFT code, 4 runs (99 atoms): 391 to 766 s each on 8 vCPUs (AMD EPYC, Intel Xeon).", "r²SCAN+rVV10 relaxation, 4 runs (99 atoms): 315 to 403 s each on 8 vCPUs (AMD EPYC, Intel Xeon).", "r²SCAN+rVV10 forces at displaced structures, for vibrations, in the DFT code (99 atoms): 2,405 s on 8 vCPUs (AMD EPYC).", "r²SCAN+rVV10 single point, 4 runs (99 atoms): 213 to 499 s each on 16 vCPUs (AMD EPYC).", "rev-vdW-DF2 relaxation, 2 runs (99 atoms): 175 to 358 s each on 8 vCPUs (AMD EPYC).", "rev-vdW-DF2 single point, 2 runs (99 atoms): 76 to 83 s each on 16 vCPUs (AMD EPYC).", "vdW-DF2 relaxation, 2 runs (99 atoms): 322 to 423 s each on 8 vCPUs (AMD EPYC).", "vdW-DF2 single point, 2 runs (99 atoms): 139 to 201 s each on 16 vCPUs (Intel Xeon).", "RPBE relaxation, 2 runs (99 atoms): 103 to 248 s each on 8 vCPUs (AMD EPYC).", "RPBE single point, 2 runs (99 atoms): 81 to 109 s each on 16 vCPUs (AMD EPYC)."]}